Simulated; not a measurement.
{"formula": "Sr2Ag3Zn4In", "space_group": "P-4m2", "property": "relaxed structure and formation energy", "method": {"name": "r²SCAN", "program": "dft", "known_error": "On alloys and other crystals with few anions or none in our tests, it missed measured formation enthalpies by 0.05 eV per atom and volumes by 1.5% on average. Its competing phases and elements may have used any of our builds. Put on one zero, their energies agreed within 0.13 meV per atom in nine of ten, but about one magnetic run in fifty ended in another state."}, "notes": ["A learned potential took the relaxation's first steps, and DFT finished it. No distortion of lower symmetry was looked for, except any that an order of spins or orbitals brings, so the crystal may be unstable against one.", "The hull is built from a list of measured and predicted phases of these elements, in the same method. Most of those were relaxed by a learned potential and then loosely by DFT, which in a few left the potential's cell as it was.", "In our tests the cohesive energies of 22 transition metals missed by 0.4 eV per atom on average, and a compound carries its elements' errors in proportion.", "The states at the Fermi level are averaged over about 0.1 eV.", "A label such as Ag1 counts that element's sites, in the structure's order.", "The formation energy is relative to fcc Sr (ferromagnetic in r²SCAN, unlike the real metal; the moments lower that metal by about 8 meV per Sr atom), fcc Ag, hcp Zn and tetragonal In.", "Our list of phases has no other structure of this formula, so none was compared."], "structure": {"cell": {"a": 4.46, "c": 11.15}, "sites": [["Sr", "2g", 0, 0.5, 0.2548], ["Ag", "1a", 0, 0, 0], ["Ag", "2g", 0, 0.5, 0.6264], ["Zn", "1c", 0.5, 0.5, 0.5], ["Zn", "1d", 0, 0, 0.5], ["Zn", "2g", 0, 0.5, 0.86], ["In", "1b", 0.5, 0.5, 0]], "relaxed_in": "r²SCAN", "before_relaxation": {"source": "a calculated one from the Alexandria database", "space_group": "P-4m2", "cell": {"a": 4.538, "c": 11.145}, "sites": [["Sr", "2g", 0, 0.5, 0.2541], ["Ag", "1a", 0, 0, 0], ["Ag", "2g", 0, 0.5, 0.626], ["Zn", "1c", 0.5, 0.5, 0.5], ["Zn", "1d", 0, 0, 0.5], ["Zn", "2g", 0, 0.5, 0.8595], ["In", "1b", 0.5, 0.5, 0]]}}, "values": {"formation_energy_eV_per_atom": -0.244, "energy_above_hull_meV_per_atom": 54, "cohesive_energy_eV_per_atom": 2.29, "band_gap_eV": 0.0, "states_at_fermi_level_per_eV_per_atom": 0.52, "unenhanced_sommerfeld_coefficient_mJ_per_K2_per_mol_of_atoms": 1.23, "density_g_per_cm3": 6.55, "volume_Å3_per_atom": 22.18, "magnetic_order": "none", "dimensions_of_bonding": 3, "is_polar": false, "nearest_neighbours_Å": {"Ag–Zn": 2.6, "Zn–In": 2.72, "Sr–Zn": 3.4}, "neighbours": {"Sr": "8 Zn (4 at 3.40 and 4 at 3.53 Å), 6 Ag (4 at 3.42 and 2 at 3.61 Å) and 2 In at 3.61 Å", "Ag1": "4 Zn at 2.72 Å, 4 In at 3.15 Å and 4 Sr at 3.61 Å [distorted cuboctahedron]", "Ag2": "5 Zn (1 at 2.60 and 4 at 2.64 Å) and 4 Sr at 3.42 Å", "Zn1 and Zn2": "4 Ag at 2.64 Å, 4 Zn at 3.15 Å and 4 Sr at 3.53 Å [distorted cuboctahedron]", "Zn3": "3 Ag (1 at 2.60 and 2 at 2.72 Å), 2 In at 2.72 Å and 4 Sr at 3.40 Å", "In": "4 Zn at 2.72 Å, 4 Ag at 3.15 Å and 4 Sr at 3.61 Å [distorted cuboctahedron]"}, "lowest_mixture_of_other_formulas": [{"formula": "Sr4Zn51", "space_group": "R-3", "share_of_atoms": 0.349, "formation_energy_eV_per_atom": -0.219, "structure_is_from": "the Materials Project"}, {"formula": "SrAgIn", "space_group": "Imm2", "share_of_atoms": 0.3, "formation_energy_eV_per_atom": -0.459, "structure_is_from": "OQMD"}, {"formula": "Sr2Ag6Zn3", "space_group": "R-3c", "share_of_atoms": 0.279, "formation_energy_eV_per_atom": -0.226, "structure_is_by_analogy": true}, {"formula": "SrAg2", "space_group": "Imma", "share_of_atoms": 0.071, "formation_energy_eV_per_atom": -0.287, "structure_is_from": "the Materials Project"}], "energy_above_that_mixture_meV_per_atom": 54}, "notes_on_the_results": {"notes": ["No lower state came from starting with parallel spins."]}, "run_times": {"relaxation_and_ground_state": ["The learned potential PET-MAD, first guess at the structure, which DFT may not use (10 atoms): 13 s on 4 vCPUs (AMD EPYC).", "r²SCAN single point, 5 runs (10 atoms): from 18 s (144 k-points, light settings) to 77 s (384 k-points) on 4 vCPUs (Intel Xeon), summing to 3.2 min.", "r²SCAN relaxation, 2 runs (10 atoms): 12 s (384 k-points, 6 steps) and 21 s (196 k-points, 5 steps) on 16 vCPUs.", "r²SCAN single point with band energies (10 atoms, 196 k-points, bands at 121 k-points): 10 s on 16 vCPUs (AMD EPYC).", "Together these used 25 vCPU-minutes."]}}